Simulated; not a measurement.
{"formula": "MnGaCl5", "space_group": "C2/c", "property": "magnetocrystalline anisotropy and orbital moments", "method": {"name": "r²SCAN with spin–orbit coupling, in the projected form, by second variation, without the spins' canting", "program": "dft", "known_error": "On insulators with first-row d³ or high-spin d⁵ ions in our tests, it missed the measured anisotropy by up to 0.35 meV per magnetic atom. On eight of those in the DFT code, second variation missed by up to 0.13 meV, which was half of that crystal's measured value, and gave the wrong sign for one with a tiny anisotropy. r²SCAN has no unique form for spins that can tilt. On 60 random magnets with small cells, in the DFT code but with older PAW data and coarser k-meshes, the spin–orbit part in its multicollinear form, which we trust less, differed from the projected form's by a median of 21%, and had the other sign for 6."}, "notes": ["These values belong to the calculated collinear order, which may well not be the real one, and another order would have others.", "In the calculated order, spins are opposed in all of the Mn–Mn pairs at 4.66 Å and in none at 6.66 Å. The real crystal's pattern can be another.", "Spin–orbit coupling is added to the collinear state by second variation. In r²SCAN the spin moments within atomic spheres are Mn ±4.38 μB. This calculation leaves out the U, so its moments and gap differ from the ground state's. Without spin–orbit coupling, and on a rough k-mesh, the gap is about 3.2 eV.", "The anisotropy is for 0 K, and includes the dipolar energy. We haven't tested the orbital moments against measurements.", "The remaining notes are on the crystal's structure and ground state.", "In our tests on five chlorides and bromides, the gap in r²SCAN with a U was up to 1.5 eV too narrow.", "r²SCAN+U+rVV10 can choose the wrong magnetic order, or give one to a crystal that really has none."], "caution": "Some of these results are doubtful; see the notes after them.", "structure": {"cell": {"a": 9.655, "b": 9.168, "c": 9.329, "beta": 118.34}, "sites": [["Mn", "4a", 0, 0, 0], ["Ga", "4e", 0, 0.4043, 0.25], ["Cl", "4e", 0, 0.9258, 0.25], ["Cl", "8f", 0.0264, 0.2791, 0.4605], ["Cl", "8f", 0.2009, 0.446, 0.8408]], "relaxed_in": "r²SCAN+U+rVV10 (U = 1.7 eV on Mn)", "starting_structure": "a calculated one from the Alexandria database"}, "values": {"anisotropy_constant_MJ_per_m3": 0.012, "anisotropy_energy_meV_per_magnetic_atom": 0.014, "easy_axis": "b", "hard_axis": "[0.04 0 1]", "direction_is_clear_of_the_known_error": false, "orbital_moments_μB": {"spins along b": {"Mn": 0.005}, "spins along [1 0 0.46]": {"Mn": 0.005}}}, "ground_state": {"method": "r²SCAN+U+rVV10", "program": "dft", "energy_above_hull_meV_per_atom": 49, "magnetic_order": "antiferromagnetic"}, "notes_on_the_results": {"notes": ["The easiest direction comes out as b. Spins along [1 0 0.46] cost 0.0142 meV per magnetic atom more, and along [0.04 0 1], the hardest, 0.1014. The barrier between the first two is K = 0.0125 MJ/m³. K is less than semilocal functionals usually miss by in an insulator, so which direction is easier isn't settled.", "In meV per magnetic atom, the energy along [1 0 0.46] less that along b is made of +0.0128 from spin–orbit coupling in second variation and +0.0014 from the dipolar fields between the atoms (without a sample's shape). Half the change in each element's spin–orbit energy is Mn +0.0044, Ga +0.0017, Cl +0.0065. That splits what two elements cause together equally between them, and would add up to the first part if second order were exact.", "Orbital moments are means over a site's atoms, projected on orthogonalised (Löwdin) atomic orbitals, in second variation, and positive where parallel to the atom's spin.", "The dipolar part is summed over the spin density of the run without spin–orbit coupling. It leaves out each atom's field on itself, taking an atom to be all the points that lie nearest to it. With touching spheres as the atoms, it would be +0.0011 meV per magnetic atom, in place of +0.0014.", "In its projected form, r²SCAN sees the spin density only along the direction that is being tested, so a tilt of the spins away from that direction has no exchange field. Symmetry lets the spins cant when they lie along some of these directions. The projected form leaves out the energy of that canting, which can exceed the whole anisotropy, and reverse its sign. Second variation in the multicollinear form, which includes canting but can also give an ion a false anisotropy, above all one of spin ½, would make the whole energy along [1 0 0.46] less that along b +0.0150 meV per magnetic atom, in place of +0.0142.", "The finest k-mesh has 360 points, with a smearing of 0.05 eV. The directions are compared by their free energies at that smearing. The PAW data and the cutoff, of 528 eV, are the defaults of the DFT code."]}, "run_times": {"this_property": ["r²SCAN single point (14 atoms, 45 k-points, spin-polarised): 52 s on 4 vCPUs (Intel Xeon).", "NumPy and SciPy, dipolar sum over the spin density: 27 s on 4 vCPUs (Intel Xeon).", "r²SCAN single point with force-theorem magnetic anisotropy, continued from the converged state, 2 runs (14 atoms, 45 k-points, 360-point k-mesh for the non-self-consistent bands, spin-polarised): 7.7 to 9.0 min each on 4 vCPUs (Intel Xeon).", "Together these used 72 vCPU-minutes."]}}